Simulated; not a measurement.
{"formula": "LiIrGa2", "space_group": "Fm-3m", "property": "plasma frequency and Fermi velocity", "method": {"name": "r²SCAN", "program": "The DFT code and BoltzTraP2 26.3.1", "known_error": "In our tests on 28 metals, its plasma frequencies missed the measured ones by 13% in the median and were mostly too high, most of all in the magnets Fe and FeSn, at 1.7 and 2.6 times the measured."}, "notes": ["BoltzTraP2 interpolated the bands from 145 irreducible k-points. The sums over the Fermi surface are at 300 K, without spin–orbit coupling. The plasma frequency is Drude's, unscreened. All electrons are taken to have one mean free path λ, which isn't calculated. Correlations that make electrons heavier are left out."], "structure": {"cell": {"a": 6.028}, "sites": [["Li", "4a", 0, 0, 0], ["Ir", "4b", 0.5, 0.5, 0.5], ["Ga", "8c", 0.25, 0.25, 0.25]], "relaxed_in": "r²SCAN", "starting_structure": "a measured one from the Crystallography Open Database"}, "values": {"plasma_frequency_eV": 7.59, "rms_fermi_velocity_1e5_m_per_s": 9.19, "resistivity_times_mean_free_path_1e-16_ohm_m2": 8.23}, "ground_state": {"method": "r²SCAN", "program": "dft", "energy_above_hull_meV_per_atom": 0, "magnetic_order": "none"}, "run_times": {"this_property": ["r²SCAN single point with band energies, 3 runs (4 atoms, 9×9×9 k-mesh): from 6 s (bands at 56 k-points) to 7 s (bands at 320 k-points) on 4 vCPUs (AMD EPYC), summing to 19 s.", "BoltzTraP2, band interpolation and Boltzmann transport, 2 runs (4 atoms, 3 bands): 7 s (56 irreducible k-points) and 7 s (145 irreducible k-points) on 4 vCPUs (AMD EPYC).", "Together these used 2.2 vCPU-minutes."]}}